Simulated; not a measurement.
{"property": "capture of carriers at a defect's level", "host": "wurtzite ZnO", "formula": "ZnO", "space_group": "P6_3mc", "defect": "Al on a site of Zn next to Cu on a site of Zn", "symbol": "Al_Zn–Cu_Zn", "level": "(+1/0)", "series": ["Capture at the levels of Al_Zn–Cu_Zn in wurtzite ZnO", "Capture at the (+1/0) level of Al_Zn in wurtzite ZnO, alone and with a neighbouring defect", "Capture at the (+1/0) level of Cu_Zn in wurtzite ZnO, alone and with a neighbouring defect"], "method": "Every value is calculated by DFT, and not measured, in our plane-wave PAW DFT code. Each is under its method's name: the screened hybrid HSE06; DD-r²SCAN, which is r²SCAN with a share of 1/ε∞ = 0.229 of unscreened exact exchange; the middle-range hybrid HISS; or plain r²SCAN, whose gap is too narrow. The cell has 140 sites, on r²SCAN's lattice, with one mean-value k-point and smooth cutoffs centred on 510 eV (HSE06 and HISS) and 540 eV (DD-r²SCAN and r²SCAN). Each charge's start came from a search of many sites, shapes and spins in r²SCAN and HSE06, on an earlier build. HSE06 relaxed those starts. To find two states that a downhill path joins, one charge's structure is then given the other charge and relaxed. Each method relaxed both states at those spins, and followed each along the line through the minima, with closed shells kept unpolarised. Lower electronic states were searched for at both minima's structures, and not at the other points. The points take a looser SCF tolerance than the default, which moved a test's energy by under 0.2 meV. Where the carrier leaves its orbital on the defect, the difference of the two curves is extended as a straight line. Levels have Kumagai and Oba's correction (Phys. Rev. B 89, 195205), and count from that method's own band edges. The ions beyond the cell are added, as a second vibration that a point charge displaces, to the relaxation energies, Huang–Rhys factors, light, barriers and cross-sections. Cross-sections follow Alkauskas, Yan and Van de Walle (Phys. Rev. B 90, 075202), on each method's anharmonic curves. All take HSE06's electron–phonon coupling with the bands within 26 meV of the edge, uncorrected for the cell's charge, and a point charge's Sommerfeld factor at HSE06's harmonic mean mass. That analysis is by our own code. There is no spin–orbit coupling, dispersion term, vibrational entropy or narrowing of the gap by vibrations.", "lab_check": {"result": "This kind missed most of the marks that were set before it was compared with measurements. Only its levels passed. The figures are HSE06's, mostly for Si, Ge and GaN, and no gate oxide or silicon nitride was checked.", "levels": "Passed in HSE06 and DD-r²SCAN, and missed in the other two. 55 of 57 were found, and missed by 0.13 eV on average (10% of the gap), and by up to 0.67. DD-r²SCAN's missed by 0.13, HISS's by 0.18 and r²SCAN's by 0.28. Differences within a host missed by 0.14 eV, which is 90% of their mean size, though those over 0.2 eV had the right sign in 93% of pairs. The only three in oxides (Ga₂O₃ and ZnO) were all about 0.4 eV too shallow (34 to 71% of their depth). HSE06's gaps of GaN and AlN are 8% too narrow, and the other hybrids' 5 to 16% too wide. Oxides' gaps may be further off.", "relaxation_energies": "Missed. 20 were too large by 0.17 eV on average (53% of the measured mean), as an offset and not a factor, and the other hybrids' were larger still. In GaN about 0.07 eV of that comes from how the measured ones are defined. Changes within a host were good to 28%, and those over 0.1 eV had the right sign in 96% of pairs. Ten phonon energies were 37% too low, largely as they leave out the ions beyond the cell.", "light": "Missed. All 16 energies were too low, by 0.45 eV on average (17%; DD-r²SCAN's missed by 12% and HISS's by 11%) and by up to 1.3 in ZnO, though changes over 0.2 eV within a host all had the right sign. Ten widths in GaN were within 11% on average, but their order was unreliable.", "cross_sections": "Missed badly. 30 of 44 got a value. The 16 that release under three times their relaxation energy were off by a median factor of 10, and by up to 10⁵. The other 14 were off by a median factor of about 6,000, and by up to 10¹⁰ or more, nearly all too low, as were all 7 at attractive centres.", "barriers": "Missed. The cross-sections' own had a value for only 11, which missed by 0.02 eV on average, or as much as their size. Of the 16 classical barriers on the curves, 8 were under 0.1 eV, and the rest were 0.12 to 2.3 eV. So a high barrier or a small cross-section here doesn't show that the real capture is slow."}, "known_error": "A random sample, of 69 levels of 25 defects, was repeated in HSE06 in a cell about twice as large, at one k-point. In gaps over 2 eV the levels moved by 0.3% of the gap on average, the relaxation energies by 1.5% of their mean and the barriers by 5% of theirs. In narrower gaps those were 1.3%, 7% and 27%, the last mostly in a few cases. Cross-sections typically moved under twofold, but at worst by over 10⁵ (in Ge). By the later, fuller set of those repeats, about one in nine distances between the minima, and one in seven Huang–Rhys factors, moved by 10% or more. Searching 26 crossings in all coordinates changed their barriers by about 20% of their mean, and lowered 5 by over 0.1 eV. In a small cell, VASP's HSE06 repeated 172 sums of the two relaxation energies to 0.3% of their mean in the wider gaps, and to 0.5% in the narrower. In one more it ended in another electronic state, and was 55% higher. A barrier that rests on an extended curve is rough. Searching 61 defects again, with three times the random moves, found a lower state at 7 of their 183 stable charges (4%).", "definitions": "Q is the mass-weighted distance along the straight line from the higher charge's minimum (x = 0) to the lower's (x = 1). A charge's relaxation energy is its energy at the other's structure above its own minimum. Its phonon energy is from the cell's curvature along Q about that minimum, and its Huang–Rhys factor counts the phonons in its relaxation. A barrier on the curves is the least classical energy at which the two states meet, with the carrier at its band's edge. Tunnelling or a crossing off the line can make a real activation energy far lower, and a repulsive centre's field adds to it. Marcus's is (released − λ)²/4λ, for the mean relaxation energy λ, where the two are within twofold. A capture is inverted if it releases more than the final charge's relaxation energy. Light's energies are vertical ones, between the level and that band's edge. They're given where they lie in the gap and both charges keep the carrier on the defect, and don't show that it glows. A width is at half height, for a Gaussian. It takes one vibration along the line for all those in the cell, and so is narrower than they would give wherever soft and stiff ones both take part. A cross-section is for direct capture by many phonons alone, into one final structure, and is the coefficient over √(3kT/m), with the density-of-states mass. It leaves out capture through excited or hydrogen-like states, other vibrations, Auger capture and light, so a real one can be far larger. The carrier is taken to be in its band, though many oxides trap holes by themselves. A host's atom between the sites, with an empty site beside it, has sometimes just swung aside by about 1 Å, with its bonds whole. A small v is a vacancy.", "notes_with_values_in_HSE06_unless_they_name_another_method": ["Some of these results are doubtful; see the notes after them."], "band_gap_eV": {"HSE06": 2.54, "DD-r²SCAN": 3.35, "HISS": 3.46, "r²SCAN": 1.26}, "level_above_valence_band_eV": {"HSE06": 2.32, "DD-r²SCAN": 2.93, "HISS": 2.78, "r²SCAN": 1.25}, "distance_between_the_minima_u½Å": {"HSE06": 2.53, "DD-r²SCAN": 2.51, "HISS": 2.02, "r²SCAN": 4.51}, "longest_move_of_an_atom_Å": {"HSE06": 0.23, "DD-r²SCAN": 0.22, "HISS": 0.21, "r²SCAN": 0.45}, "part_of_each_relaxation_energy_from_ions_beyond_the_cell_eV": 0.21, "states": [{"charge": 1, "net_spin_μB": 1, "structure_in_HSE06": "One Cu lies on a 4-fold site of Zn, with 4 O at 1.90 to 2.20 Å. One Al lies on a 4-fold site of Zn, with 4 O at 1.77 to 1.80 Å. Those two atoms are 3.35 Å apart.", "relaxation_energy_eV": {"HSE06": 0.93, "DD-r²SCAN": 0.99, "HISS": 1.03, "r²SCAN": 0.78}, "phonon_energy_meV": {"HSE06": 33, "DD-r²SCAN": 35, "HISS": 44, "r²SCAN": 21}, "Huang_Rhys_factor": {"HSE06": 25.0, "DD-r²SCAN": 25.0, "HISS": 22.0, "r²SCAN": 30.0}}, {"charge": 0, "net_spin_μB": 0, "structure_in_HSE06": "One Cu lies on a 4-fold site of Zn, with 4 O at 1.99 to 2.45 Å. One Al lies on a 4-fold site of Zn, with 4 O at 1.75 to 1.80 Å. Those two atoms are 3.50 Å apart.", "relaxation_energy_eV": {"HSE06": 0.81, "DD-r²SCAN": 0.86, "HISS": 0.95, "r²SCAN": 0.54}, "phonon_energy_meV": {"HSE06": 28, "DD-r²SCAN": 29, "HISS": 38, "r²SCAN": 17}, "Huang_Rhys_factor": {"HSE06": 24.0, "DD-r²SCAN": 25.0, "HISS": 23.0, "r²SCAN": 23.0}}], "electron_capture": {"reaction": "Al_Zn–Cu_Zn(+1) + e⁻ → Al_Zn–Cu_Zn(0)", "centre": "attractive", "energy_released_eV": {"HSE06": 0.22, "DD-r²SCAN": 0.42, "HISS": 0.68, "r²SCAN": 0.01}, "barrier_rests_on_an_extended_curve_in": "r²SCAN", "barrier_on_the_curves_eV": {"DD-r²SCAN": 0.07, "HISS": 0.02}, "Marcus's_barrier_eV": {"HSE06": 0.12, "DD-r²SCAN": 0.07, "HISS": 0.03, "r²SCAN": 0.16}, "absorbed_light_that_frees_the_carrier_eV": {"HSE06": 1.16, "DD-r²SCAN": 1.41, "HISS": 1.71, "r²SCAN": 0.79}, "doubts_on_the_cross_section": "In HISS the curves cross close to the minimum at which the coupling was taken, where a coupling that is linear in the move vanishes, so the cross-section may be off tenfold or more, mostly by being too small. An attractive centre often captures much faster through its hydrogen-like states.", "direct_multiphonon_cross_section_at_300_K_cm²": {"HSE06": 2e-17, "DD-r²SCAN": 7.9e-17, "HISS": 8.1e-17}, "its_range_among_the_hybrids_in_decades": 0.6, "in_HSE06": {"coupling_eV_per_u½Å": 0.013, "coupling_taken_at": "Al_Zn–Cu_Zn(+1)", "Sommerfeld_factor_at_300_K": 8.9, "coefficient_at_300_K_cm³_per_s": 4.7e-10, "cross_section_cm²": {"150 K": 3.4e-18, "450 K": 4.2e-17}, "its_activation_energy_near_300_K_eV": 0.06}}, "hole_capture": {"reaction": "Al_Zn–Cu_Zn(0) + h⁺ → Al_Zn–Cu_Zn(+1)", "centre": "neutral", "energy_released_eV": {"HSE06": 2.32, "DD-r²SCAN": 2.93, "HISS": 2.78, "r²SCAN": 1.25}, "barrier_rests_on_an_extended_curve_in": "HSE06, DD-r²SCAN, HISS and r²SCAN", "barrier_on_the_curves_eV": {"r²SCAN": 0.09}, "Marcus's_barrier_eV": {"HSE06": 0.6, "DD-r²SCAN": 1.08, "HISS": 0.81, "r²SCAN": 0.13}, "emitted_light_eV": {"HSE06": 1.39, "DD-r²SCAN": 1.94, "HISS": 1.75, "r²SCAN": 0.47}, "its_width_at_0_K_eV": {"HISS": 0.51, "r²SCAN": 0.35}, "doubts_on_the_cross_section": "The coupling along the line is very weak, as it is where symmetry forbids it, so other vibrations, or a band just past the edge, may carry the capture.", "direct_multiphonon_cross_section_at_300_K_cm²": {"HSE06": 1.9e-21, "DD-r²SCAN": "under 1e-24", "HISS": 2e-23}, "in_HSE06": {"coupling_eV_per_u½Å": 0.004, "coupling_taken_at": "Al_Zn–Cu_Zn(+1)", "Sommerfeld_factor_at_300_K": 1.0, "coefficient_at_300_K_cm³_per_s": 1.7e-14, "cross_section_cm²": {"150 K": 8.5e-23, "450 K": 2.4e-20}, "its_activation_energy_near_300_K_eV": 0.15}}, "agreement_between_methods": {"the_level_lies": {"in the gap's upper half": "HSE06, DD-r²SCAN, HISS and r²SCAN"}, "the_lower_barrier_on_the_curves_is": {"the electron's": "HSE06, DD-r²SCAN and HISS", "the hole's": "r²SCAN"}, "the_electron's_capture_is": {"not inverted": "HSE06, DD-r²SCAN, HISS and r²SCAN"}, "the_hole's_capture_is": {"inverted": "HSE06, DD-r²SCAN, HISS and r²SCAN"}, "range_of_λ_among_the_hybrids_as_percent_of_its_mean": 13}, "atoms_in_HSE06": {"orbital_that_takes_the_carrier": "By Löwdin's projections at x = 0.5 and one k-point, which can make like atoms differ, it has 77% on Cu1 (mostly d) and 10% on O5 (mostly p), and 1% on the half of the atoms that is furthest from the defect.", "bonds_and_near_distances_that_change_most_Å_from_+1_to_0": ["O1–Cu1 2.201 → 2.453", "O7–Cu1 1.941 → 2.086", "O5–Cu1 1.903 → 2.014", "Zn1–O6 2.001 → 1.931", "O6–Cu1 1.920 → 1.988", "O5–Zn2 1.979 → 1.915"], "columns": "atom | place at x = 0, in Å from the defect's middle | move to x = 1, in Å | moments at x = 0 and 1, in μB | Bader charges likewise", "nearest_atoms": ["Cu1 | 0.87 1.43 0.01 | 0.04 0.14 0.13 | 0.79 0.00 | 1.23 0.66", "Al1 | -0.87 -1.43 -0.01 | -0.01 -0.01 0.01 | 0.00 0.00 | 2.55 2.55", "O1 | -0.89 0.24 -0.59 | -0.09 -0.05 -0.02 | 0.00 0.00 | -1.48 -1.49", "O2 | 0.60 -2.29 -0.57 | -0.01 0.00 0.00 | 0.00 0.00 | -1.47 -1.47", "O3 | -2.34 -2.29 -0.57 | -0.01 -0.03 0.01 | 0.00 0.00 | -1.47 -1.47", "O4 | -0.86 -1.43 1.79 | -0.01 -0.03 0.01 | 0.00 0.00 | -1.47 -1.47", "O5 | 0.77 1.39 1.91 | -0.02 -0.05 0.23 | 0.09 0.00 | -1.26 -1.29", "O6 | 0.71 3.25 -0.59 | 0.03 0.12 -0.11 | 0.05 0.00 | -1.28 -1.29", "O7 | 2.38 0.39 -0.61 | 0.04 0.00 -0.05 | 0.04 0.00 | -1.29 -1.29", "Zn1 | 0.74 3.25 -2.59 | 0.01 -0.01 -0.03 | 0.01 0.00 | 1.31 1.31", "Zn2 | -0.85 0.45 2.56 | -0.03 -0.02 0.03 | 0.00 0.00 | 1.31 1.31"]}, "curves_in_HSE06": {"columns": "x | Q in u½Å | the cell's energy in eV above its own minimum, of Al_Zn–Cu_Zn(+1) | of Al_Zn–Cu_Zn(0). Brackets mark a point that the curve leaves out, as one charge's electrons are changing their state there or before it, and a dash one that wasn't obtained.", "points": ["-1.64 | -4.15 | 2.615 | (4.130)", "-1.23 | -3.10 | 1.413 | (2.877)", "-0.82 | -2.08 | 0.613 | 1.918", "-0.41 | -1.05 | 0.150 | 1.174", "0.00 | 0.00 | 0.000 | 0.605", "0.25 | 0.63 | 0.052 | 0.345", "0.50 | 1.26 | 0.201 | 0.154", "0.75 | 1.90 | 0.436 | 0.039", "1.00 | 2.53 | (0.726) | 0.000", "1.48 | 3.73 | (1.457) | 0.136", "2.00 | 5.06 | (2.511) | 0.587", "2.57 | 6.50 | (3.793) | 1.379", "3.20 | 8.08 | – | 2.574"]}, "host_crystal": {"primitive_cell_Å": ["3.2354 0.0000 0.0000", "-1.6177 2.8020 0.0000", "0.0000 0.0000 5.2115"], "supercell_matrix": [[2, 4, -1], [1, -3, -1], [-4, -3, -1]], "nearest_image_Å": 12.4, "means_over_directions_in_r²SCAN": {"optical_permittivity": 4.36, "static_permittivity": 9.08, "mean_longitudinal_optical_phonon_meV": 70}, "masses_of_one_band_and_valley_in_HSE06": {"electron": {"density_of_states": 0.25, "harmonic_mean": 0.25}, "hole": {"density_of_states": 1.7, "harmonic_mean": 0.7}}}, "notes_on_the_results": {"notes_with_values_in_HSE06_unless_they_name_another_method": ["At the other charge's structure Al_Zn–Cu_Zn(0) has a lower electronic state than the one whose values are given: by 0.07 eV in DD-r²SCAN (net spin 0 μB) and 0.06 eV in r²SCAN (net spin 0 μB).", "In HSE06, DD-r²SCAN and r²SCAN the carrier changes its orbital on the defect between the minima. The curves keep to one orbital, so barriers beyond that change are less sure.", "In r²SCAN an atom ended over 0.25 Å from its start, so the values are for another structure than HSE06's."]}, "run_times": ["HSE06 relaxation and search for lower electronic states in our DFT code, 3 runs (140 atoms): 25 to 72 s each on one H100.", "HSE06 in our DFT code: both charges' relaxations, the points of both curves, and the searches for lower electronic states (140 atoms): 244 s on one H100.", "HSE06 relaxation of the perfect supercell, and band edges in the primitive cell, in our DFT code (140 atoms): 13 s on one H200.", "HSE06 electron–phonon couplings with the band edges in our DFT code (140 atoms): 146 s on one H100.", "DD-r²SCAN in our DFT code: both charges' relaxations, the points of both curves, and the searches for lower electronic states (140 atoms): 349 s on one H100.", "DD-r²SCAN relaxation of the perfect supercell, and band edges in the primitive cell, in our DFT code (140 atoms): 17 s on one H200.", "HISS in our DFT code: both charges' relaxations, the points of both curves, and the searches for lower electronic states (140 atoms): 273 s on one H100.", "HISS relaxation of the perfect supercell, and band edges in the primitive cell, in our DFT code (140 atoms): 26 s on one H200.", "r²SCAN in our DFT code: both charges' relaxations, the points of both curves, and the searches for lower electronic states (140 atoms): 1,228 s on 32 vCPUs (AMD EPYC 9755).", "r²SCAN relaxation of the perfect supercell, and band edges in the primitive cell, in our DFT code (140 atoms): 12 s on 32 vCPUs (AMD EPYC)."]}